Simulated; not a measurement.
{"formula": "LaNbO4", "space_group": "Cmc2_1", "property": "second-order optical susceptibility", "method": {"name": "r²SCAN perturbation theory to third order, for the electrons at low frequency with the ions held", "program": "The DFT code, with our own scripts for the figures over directions", "known_error": "In our tests on 17 crystals with gaps over 1.5 eV in r²SCAN, a main entry was typically 15% from the one measured with infrared light and at worst 3 times it, in NaNO₂, and small entries were far rougher."}, "notes": ["The response has local fields but no excitons, and keeps r²SCAN's own gap, which is about 3.5 eV on its k-mesh, though a mesh can miss the band edges.", "d is half of χ⁽²⁾, in Voigt's notation with x, y and z along a, b and c. Symmetry, and Kleinman's at low frequency, gives the entries that aren't listed, and all change sign in the inverted crystal.", "A powder's d is Kurtz and Perry's root mean square over orientations, which ignores phase matching. The largest d is a size, without its sign.", "Miller's ratio is the powder's d over the cube of the mean linear susceptibility.", "The remaining notes are on the crystal's structure and ground state.", "In a wide-gap oxide of Ti, V, Nb, Ta, Mo or W, the gap in r²SCAN is typically 0 to 15% below the measured edge of absorption, by our tests."], "caution": "The crystal's structure or ground state is in some doubt; see the notes after the results.", "values": {"powder_d_pm_per_V": 6.28, "largest_d_with_pump_and_harmonic_polarised_alike_pm_per_V": 9.21, "light_polarised_for_that_d": "at θ = 25° from z and φ = 0° from x", "d_pm_per_V": {"d33": 9.05, "d31": 5.09, "d32": 2.77}, "refractive_indices_for_light_polarised": {"along a": 2.296, "along b": 2.213, "along c": 2.202}, "miller_ratio_pm_per_V": 0.098}, "measured": ["Measured on LaNbO4 (fergusonite, C2/c): refractive index 2.094 (single crystal, middle principal value).", "Measured on LaNbO4 (C2/c): refractive index 2.105 (at 589 nm, middle principal value).", "Measured on LaNbO4 (fergusonite, C2/c): refractive index 2.077 (single crystal, least principal value).", "Measured on LaNbO4 (fergusonite, C2/c): refractive index 2.187 (single crystal, greatest principal value)."], "structure": {"cell": {"a": 3.947, "b": 14.639, "c": 5.682}, "sites": [["La", "4a", 0, 0.1702, 0], ["Nb", "4a", 0, 0.4148, 0.0497], ["O", "4a", 0, 0.0861, 0.5923], ["O", "4a", 0, 0.2998, 0.2585], ["O", "4a", 0, 0.3377, 0.7868], ["O", "4a", 0, 0.4682, 0.4037]], "relaxed_in": "r²SCAN", "starting_structure": "a calculated one from the Alexandria database"}, "ground_state": {"method": "r²SCAN", "program": "dft", "energy_above_hull_meV_per_atom": 33, "magnetic_order": "none"}, "notes_on_the_results": {"notes": ["The remaining notes are on the crystal's structure and ground state.", "The crystal lies 33 meV per atom above another structure of this formula, a measured one (COD 1525401) in space group C2/c."]}, "run_times": {"this_property": ["r²SCAN DFPT Raman tensors and χ⁽²⁾ with their ground state (12 atoms, 48 k-points, 486-point k-mesh for the density and further k-points of its own for the field's response): 2.1 min on 16 vCPUs (Intel Xeon)."]}}